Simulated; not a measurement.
{"formula": "ScGa2", "space_group": "P6/mmm", "property": "Bader charges", "method": {"name": "r²SCAN, with Bader's analysis of the density", "program": "our DFT code", "known_error": "In our tests on over 100 crystals, our DFT code's and VASP's mean charges of an element differed by 0.01 e in the median, and by about 0.3 e at most, in perchlorates, where our DFT code's match a calculation with all the electrons."}, "notes": ["A Bader charge is not an oxidation state: in a salt it's usually smaller, and in an alloy it also counts how the atoms share the space.", "Our own script averages the atoms' charges, and gives any maximum of the density on a bond between two like atoms of a non-metal or metalloid to those atoms.", "Electrons between the atoms, as in an electride, count as an atom's unless the density has a maximum there."], "structure": {"cell": {"a": 4.267, "c": 3.327}, "sites": [["Sc", "1a", 0, 0, 0], ["Ga", "2d", "1/3", "2/3", 0.5]], "relaxed_in": "r²SCAN", "starting_structure": "a calculated one from the Alexandria database"}, "values": {"mean_charges_e": {"Sc": 1.41, "Ga": -0.71}, "mean_basin_volumes_Å3": {"Sc": 12.0, "Ga": 20.2}}, "ground_state": {"method": "r²SCAN", "program": "our DFT code", "energy_above_hull_meV_per_atom": 12, "magnetic_order": "none"}, "notes_on_the_results": {"notes": ["The remaining notes are on the crystal's structure and ground state.", "The crystal lies 12 meV per atom above another structure of this formula, a measured one (COD 1523235) in space group Imma."]}, "run_times": {"this_property": ["Our DFT code, r²SCAN single point with Bader charges (3 atoms, 5,120 k-points): 14 s on 4 vCPUs (Intel Xeon)."]}}